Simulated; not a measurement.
{"formula": "LaRhIrSnP", "space_group": "P4/nmm", "property": "band gap", "method": {"name": "HSE06, without phonons or spin–orbit coupling, but for the values that name the coupling", "program": "dft", "known_error": "In our tests HSE06 closed several narrow gaps, of up to 0.3 eV, and an optical one of 0.75 eV. A zero can also be false where the real crystal has a lower symmetry."}, "values": {"band_gap_eV": 0.0, "band_gap_with_spin_orbit_eV": 0.0}, "structure": {"origin_choice": 2, "cell": {"a": 4.408, "c": 10.089}, "sites": [["La", "2c", 0.25, 0.25, 0.2748], ["Rh", "2c", 0.25, 0.25, 0.591], ["Ir", "2a", 0.75, 0.25, 0], ["Sn", "2c", 0.25, 0.25, 0.8573], ["P", "2b", 0.75, 0.25, 0.5]], "relaxed_in": "r²SCAN", "starting_structure": "a calculated one from the Open Quantum Materials Database"}, "ground_state": {"method": "r²SCAN", "program": "dft", "energy_above_hull_meV_per_atom": 59, "band_gap_eV": 0.0, "band_gap_with_spin_orbit_eV": 0.0, "magnetic_order": "none"}, "notes_on_the_results": {"notes": ["When HSE06 is made self-consistent with spin–orbit coupling, there is still no gap."]}, "run_times": {"this_property": ["HSE06 single point with band energies (10 atoms, 72 k-points, bands at 5 k-points): 55 s on 16 vCPUs (AMD EPYC).", "r²SCAN+SOC single point with band energies (10 atoms, 128 k-points, with a search for the band edges over many further k-points): 40 s on 16 vCPUs (Intel Xeon).", "HSE06+SOC single point with band energies (10 atoms, 72 k-points, bands at 4 k-points): 2.3 min on 32 vCPUs (Intel Xeon).", "Together these used 98 vCPU-minutes."]}}